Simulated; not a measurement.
{"subject": "A step of wet etching: the Ta–O bond of TaO(OH)₂–OTaO(OH)₂, attacked in water by acetic acid, with 3 further water molecules", "context": "The cluster is a free molecule that stands for one site of Ta₂O₅, with no lattice to hold it. A metal starts with at most four neighbours here, fewer than it has in many solids, and so may react far more easily than its film. Its levels include its uptake of water, which is taken to be fast, so they aren't like for like with a nonmetal's. It can take up only the case's own few waters, which it shares with any second metal, so it may still have too few. The etchant is met in etchants and developers with acetic acid. Clusters and etchants are crossed systematically, so this needn't be a workable etch, and one step's rate isn't a film's etch rate.", "cluster_smiles": "[O]=[Ta]([OH])([OH])[O:2][Ta:1](=[O])([OH])[OH]", "etchant_smiles": "[OH:3]C(C)=O", "numbered_atoms": "1 is the centre, 2 leaves it, and 3 or an atom like it attacks. Protons on N, O, S and halogens are free to move, so the names are of the starting forms.", "total_charge": 0, "method": {"search": "A learned potential (OrbMol-v2), with a correction for the solvent that we fitted to DFT, searched at random for the complexes, intermediates and saddles, with protons passing directly or by way of the other molecules. It kept only paths on which the named etchant breaks the named bond, though a water may bind the centre too, and which leave the cluster's other bonds whole. So an attack by another of the molecules, on another bond or on a capping group may be faster. It also left out structures with a further bridge to a metal, which can be much lower. Most of that search ran on a quicker network that we taught to copy the potential, which then refined the lowest. A second search tried more of the waters on each metal, and other ways of sharing them and their protons, at the minima and saddles of the likelier paths, and a third did so again at those that then seemed to decide the barrier. DFT converged those that seemed clearly lower, and ωB97M-V chose among them. B3LYP-D4 binds each of a metal's ligands about 10 kJ/mol more weakly than ωB97M-V. That, and its liking for H₃O⁺, were then allowed for in choosing those forms, the paths and the side wells. All structures are closed shells, so no path by way of radicals, or of the solid's own electrons and holes, was searched.", "structures_and_vibrations": "B3LYP-D4 in PySCF, in a C-PCM continuum of water with SMD's radii (but at least 2 Å for metals), then converged the lowest candidates, followed each saddle downhill to both its ends by relaxations in short steps, and gave the vibrations, by differences of its forces. Its basis is def2-SVP on H to F, and def2-TZVP on heavier atoms without the main groups' f functions, with diffuse functions on N, chalcogens and halogens. Every structure, vibration and energy here is from DFT or beyond. ", "energies": "Final energies are single points by PySCF, in the def2-TZVPD basis with density fitting, in SMD's continuum of water at 25 °C, with SMD18's radii for Br and I and at least 2 Å for each metal. Elements past Kr have def2's scalar-relativistic core potentials, and there is no other relativity, no spin–orbit coupling and no counterpoise correction. The second continuum is C-PCM, with 1.2 times the van der Waals radii (1.32 Å for H, and at least 2.4 Å for metals) and no surface tensions. The values in a vacuum are on the same structures. There most ions with two or more negative charges don't bind their last electrons, which only the basis holds in. CCSD(T) is a composite estimate of its basis limit in a vacuum, with ωB97M-V's solvation energy added: Hartree–Fock in quadruple zeta, MP2's correlation extrapolated from triple and quadruple zeta (both by PySCF), and Psi4's DLPNO-CCSD(T) less its local MP2 in triple zeta, with its normal cut-offs, but for a tight one on pairs and looser ones on triples. The bases are jun-cc-pV(n+d)Z for H, B to F and Al to Cl, cc-pwCVnZ for the d block, and aug-cc-pwCVnZ less its highest diffuse shell for the heavier p block, with core potentials from Cu on. The d block's outer cores and the heavier p block's d shells are correlated, and other cores are frozen. On 14 small reactions of ours, the local approximation was 0.014 eV (0.6% of their mean size) from canonical CCSD(T) on average, and at most 0.04 eV (3%), and bound every complex a little too weakly.", "charges_and_bond_orders": "Charges, Wiberg's bond orders (both in intrinsic atomic orbitals) and frontier levels are ωB97M-V's in SMD. Atoms are numbered by their lines in that point's own structure, and angles are in degrees.", "free_energies": "A free energy adds to each method's energy the zero-point and thermal terms of a rigid rotor and harmonic oscillator, with Grimme's free-rotor entropy for soft modes, at 1 mol/L. Each state is the lowest arrangement that was found for it, with no symmetry number or entropy of conformers, so values are for one bond. Changes of conformer and of hydrogen bonds, the moves of protons away from an intermediate's centre or within the reactants' and products' complexes, and a metal's uptake of water are all taken to be fast.", "barriers_and_rates": "The barrier is the largest rise in free energy along the path, from the separate reactants, their complex, or any intermediate that is reached before that rise's top. B3LYP-D4, with estimated thermal terms, judges which minima off the path are so reached. But where such a minimum seemed deep enough to raise the barrier, and its way in lay within about 30 kJ/mol of that top, ωB97M-V at 25 °C settles it for all methods. Every method's barrier is along the path that is lowest by ωB97M-V, which needn't be its own lowest. Rates are Eyring's, with no tunnelling or recrossing. The continuum is that of pure water at 25 °C at every temperature, which is a rough stand-in for a hot or concentrated bath, and its own entropy is counted in the energy. Bringing molecules together costs a gas's entropy here, so a barrier from the separate reactants probably grows too fast with temperature, by roughly 15 kJ/mol in 100 K, and these rates give no reliable activation energy."}, "known_errors": "These calculations missed their check against measurements, in every method. On 31 measured rates of molecules in water, ωB97M-V's barriers are 13 kJ/mol (17%) off on average, which is over a hundredfold in rate. It orders 49 of 53 clearly different pairs of molecules' rates rightly, but its differences are about as far off as the measured ones are large. Against 19 etch rates of Si, Ge and their compounds, each taken as one site's barrier, it's 27 kJ/mol (30%) off, and orders only 16 of 21 clear pairs rightly, so it doesn't predict selectivities. Its 22 activation energies are 30 kJ/mol (51%) too low on average. No molecule tested an oxidation, fluoride's attack on Si, or any bond of Si or Ge but Si–O, and nothing tested HfO₂, ZrO₂, a low-k film or any III–V compound but AlN. For metals, ωB97M-V's barriers are 15 kJ/mol (29%) too low on average for eight exchanges on dissolved Al and Ga. Against nine etch rates of metals' oxides they are 44 (54%) too low, and order only 8 of 14 clear pairs rightly. In our own tests, three new searches in place of the one, with an earlier and less thorough way of following them up, moved 102 barriers by 4 kJ/mol (6%) on average, 13 of them by over 10, and by at most 26. Converging and vibrating the structures again in a triple-zeta basis on every atom moved 21 smaller cases' barriers by 1.2 kJ/mol (1.4%) on average, and by at most 4. The forces leave out the grid's response. Adding it, on a finer grid, moved 34 structures' free energies by 0.3 kJ/mol on average (0.4% of a typical barrier), and by at most 3.", "separate_reactants": {"about": "The zero of every level is the cluster alone at 1 mol/L, and the etchant together with its waters at 1 mol/L, each in the continuum. Its metal has taken up no more water there, so the other levels include any that it then binds.", "cluster": {"centre": "Ta6", "centre's_charge": 2.02, "centre's_neighbours": [{"atoms": "Ta6–O5", "group": "O(Ta), which leaves", "length_ang": 1.925, "bond_order": 0.86, "charge": -0.82, "hydrogen_bonds_accepted": 0}, {"atoms": "Ta6–O7", "group": "O", "length_ang": 1.758, "bond_order": 1.72, "charge": -0.82, "hydrogen_bonds_accepted": 0, "angle_from_the_leaving_atom": 108}, {"atoms": "Ta6–O8", "group": "OH", "length_ang": 1.923, "bond_order": 0.92, "charge": -0.82, "hydrogen_bonds_accepted": 0, "angle_from_the_leaving_atom": 110}, {"atoms": "Ta6–O9", "group": "OH", "length_ang": 1.923, "bond_order": 0.91, "charge": -0.82, "hydrogen_bonds_accepted": 0, "angle_from_the_leaving_atom": 110}], "highest_filled_eV": -11.182, "lowest_empty_eV": 0.544}, "etchant_with_its_waters": {"molecules": "C₂H₄O₂ + 3 H₂O", "highest_filled_eV": -10.681}}, "mechanism": "binding first: the metal takes a new group, beside its waters or in place of one, and the bond breaks afterwards", "lowest_path_found": [{"point": "the reactants' complex", "molecules": "Ta₂H₁₀O₁₀ + C₂H₄O₂", "free_energy_at_25_C_kJ_per_mol": {"ωB97M-V": -74.7, "PBE0-D3(BJ)": -57.7, "r²SCAN-D4": -76.4, "LC-ωPBE-D3(BJ)": -76.2, "ωB97M-V in C-PCM": -107.5}, "energy_without_thermal_terms_by_ωB97M-V_kJ_per_mol": -144.7, "centre": "Ta6", "centre's_charge": 1.99, "centre's_neighbours": [{"atoms": "Ta6–O5", "group": "O(Ta), which leaves", "length_ang": 1.93, "bond_order": 0.9, "charge": -0.82, "hydrogen_bonds_accepted": 0}, {"atoms": "Ta6–O1", "group": "OH", "length_ang": 2.048, "bond_order": 0.61, "charge": -0.83, "hydrogen_bonds_accepted": 1, "angle_from_the_leaving_atom": 161}, {"atoms": "Ta6–O7", "group": "OH", "length_ang": 1.93, "bond_order": 0.93, "charge": -0.79, "hydrogen_bonds_accepted": 0, "angle_from_the_leaving_atom": 98}, {"atoms": "Ta6–O8", "group": "OH₂", "length_ang": 2.251, "bond_order": 0.33, "charge": -0.73, "hydrogen_bonds_accepted": 0, "angle_from_the_leaving_atom": 83}, {"atoms": "Ta6–O9", "group": "OH", "length_ang": 1.998, "bond_order": 0.72, "charge": -0.81, "hydrogen_bonds_accepted": 1, "angle_from_the_leaving_atom": 89}, {"atoms": "Ta6–O14", "group": "OH", "length_ang": 1.935, "bond_order": 0.91, "charge": -0.81, "hydrogen_bonds_accepted": 0, "angle_from_the_leaving_atom": 98}]}, {"point": "saddle 1", "what": "Between the two ends of its descents, Ta6–O10 forms.", "unstable_mode_per_cm": "34i", "that_mode_mostly_changes": ["Ta6–O10"], "free_energy_at_25_C_kJ_per_mol": {"ωB97M-V": -60.2, "PBE0-D3(BJ)": -39.9, "r²SCAN-D4": -57.7, "LC-ωPBE-D3(BJ)": -60.4, "ωB97M-V in C-PCM": -101.0}, "energy_without_thermal_terms_by_ωB97M-V_kJ_per_mol": -126.4, "centre": "Ta6", "centre's_charge": 1.97, "centre's_neighbours": [{"atoms": "Ta6–O5", "group": "O(Ta), which leaves", "length_ang": 1.923, "bond_order": 0.87, "charge": -0.81, "hydrogen_bonds_accepted": 0}, {"atoms": "Ta6–O7", "group": "O", "length_ang": 1.792, "bond_order": 1.54, "charge": -0.8, "hydrogen_bonds_accepted": 1, "angle_from_the_leaving_atom": 101}, {"atoms": "Ta6–O8", "group": "OH₂", "length_ang": 2.339, "bond_order": 0.25, "charge": -0.76, "hydrogen_bonds_accepted": 0, "angle_from_the_leaving_atom": 80}, {"atoms": "Ta6–O9", "group": "OH", "length_ang": 1.933, "bond_order": 0.9, "charge": -0.82, "hydrogen_bonds_accepted": 0, "angle_from_the_leaving_atom": 112}, {"atoms": "Ta6–O10", "group": "O(C)", "length_ang": 3.224, "bond_order": 0.04, "charge": -0.59, "hydrogen_bonds_accepted": 1, "angle_from_the_leaving_atom": 70}, {"atoms": "Ta6–O14", "group": "OH", "length_ang": 1.955, "bond_order": 0.83, "charge": -0.85, "hydrogen_bonds_accepted": 0, "angle_from_the_leaving_atom": 125}]}, {"point": "intermediate 1", "what": "an intermediate with the bond whole, and a new group other than water on the metal", "molecules": "Ta₂C₂H₁₄O₁₂", "free_energy_at_25_C_kJ_per_mol": {"ωB97M-V": -105.2, "PBE0-D3(BJ)": -80.1, "r²SCAN-D4": -103.4, "LC-ωPBE-D3(BJ)": -107.8, "ωB97M-V in C-PCM": -152.9}, "energy_without_thermal_terms_by_ωB97M-V_kJ_per_mol": -170.6, "centre": "Ta6", "centre's_charge": 1.99, "centre's_neighbours": [{"atoms": "Ta6–O5", "group": "O(Ta), which leaves", "length_ang": 2.007, "bond_order": 0.68, "charge": -0.81, "hydrogen_bonds_accepted": 0}, {"atoms": "Ta6–O7", "group": "OH", "length_ang": 1.961, "bond_order": 0.85, "charge": -0.83, "hydrogen_bonds_accepted": 0, "angle_from_the_leaving_atom": 88}, {"atoms": "Ta6–O8", "group": "OH", "length_ang": 2.031, "bond_order": 0.65, "charge": -0.84, "hydrogen_bonds_accepted": 1, "angle_from_the_leaving_atom": 82}, {"atoms": "Ta6–O9", "group": "OH", "length_ang": 1.93, "bond_order": 0.94, "charge": -0.82, "hydrogen_bonds_accepted": 0, "angle_from_the_leaving_atom": 165}, {"atoms": "Ta6–O10", "group": "O(C)", "length_ang": 2.218, "bond_order": 0.36, "charge": -0.63, "hydrogen_bonds_accepted": 1, "angle_from_the_leaving_atom": 82}, {"atoms": "Ta6–O14", "group": "OH", "length_ang": 1.935, "bond_order": 0.91, "charge": -0.8, "hydrogen_bonds_accepted": 0, "angle_from_the_leaving_atom": 99}]}, {"point": "saddle 2", "what": "Between the two ends of its descents, H19 moves from O13 to O5.", "unstable_mode_per_cm": "920i", "that_mode_mostly_changes": ["O5–H19", "O13–H19"], "free_energy_at_25_C_kJ_per_mol": {"ωB97M-V": -90.0, "PBE0-D3(BJ)": -67.1, "r²SCAN-D4": -95.8, "LC-ωPBE-D3(BJ)": -94.7, "ωB97M-V in C-PCM": -137.4}, "energy_without_thermal_terms_by_ωB97M-V_kJ_per_mol": -145.1, "centre": "Ta6", "centre's_charge": 1.99, "centre's_neighbours": [{"atoms": "Ta6–O5", "group": "O(Ta), which leaves", "length_ang": 2.1, "bond_order": 0.51, "charge": -0.84, "hydrogen_bonds_accepted": 1}, {"atoms": "Ta6–O7", "group": "OH", "length_ang": 1.996, "bond_order": 0.73, "charge": -0.82, "hydrogen_bonds_accepted": 1, "angle_from_the_leaving_atom": 88}, {"atoms": "Ta6–O8", "group": "OH", "length_ang": 1.894, "bond_order": 1.04, "charge": -0.78, "hydrogen_bonds_accepted": 0, "angle_from_the_leaving_atom": 88}, {"atoms": "Ta6–O9", "group": "OH", "length_ang": 1.947, "bond_order": 0.88, "charge": -0.82, "hydrogen_bonds_accepted": 0, "angle_from_the_leaving_atom": 90}, {"atoms": "Ta6–O10", "group": "O(C)", "length_ang": 2.2, "bond_order": 0.37, "charge": -0.61, "hydrogen_bonds_accepted": 0, "angle_from_the_leaving_atom": 81}, {"atoms": "Ta6–O14", "group": "OH", "length_ang": 1.959, "bond_order": 0.86, "charge": -0.83, "hydrogen_bonds_accepted": 0, "angle_from_the_leaving_atom": 173}], "other_changing_bonds": [{"atoms": "O5–H19", "length_ang": 1.22, "bond_order": 0.39}, {"atoms": "O13–H19", "length_ang": 1.201, "bond_order": 0.42}]}, {"point": "intermediate 2", "what": "an intermediate with the bond whole, and a new group other than water on the metal", "molecules": "Ta₂C₂H₁₄O₁₂", "free_energy_at_25_C_kJ_per_mol": {"ωB97M-V": -92.4, "PBE0-D3(BJ)": -66.0, "r²SCAN-D4": -91.6, "LC-ωPBE-D3(BJ)": -94.6, "ωB97M-V in C-PCM": -139.0}, "energy_without_thermal_terms_by_ωB97M-V_kJ_per_mol": -161.2, "centre": "Ta6", "centre's_charge": 1.99, "centre's_neighbours": [{"atoms": "Ta6–O5", "group": "OH(Ta), which leaves", "length_ang": 2.173, "bond_order": 0.41, "charge": -0.81, "hydrogen_bonds_accepted": 0}, {"atoms": "Ta6–O7", "group": "OH", "length_ang": 1.896, "bond_order": 1.03, "charge": -0.78, "hydrogen_bonds_accepted": 0, "angle_from_the_leaving_atom": 83}, {"atoms": "Ta6–O8", "group": "OH", "length_ang": 2.01, "bond_order": 0.7, "charge": -0.82, "hydrogen_bonds_accepted": 1, "angle_from_the_leaving_atom": 86}, {"atoms": "Ta6–O9", "group": "OH", "length_ang": 1.944, "bond_order": 0.9, "charge": -0.81, "hydrogen_bonds_accepted": 0, "angle_from_the_leaving_atom": 91}, {"atoms": "Ta6–O10", "group": "O(C)", "length_ang": 2.123, "bond_order": 0.47, "charge": -0.63, "hydrogen_bonds_accepted": 0, "angle_from_the_leaving_atom": 81}, {"atoms": "Ta6–O14", "group": "OH", "length_ang": 1.944, "bond_order": 0.9, "charge": -0.81, "hydrogen_bonds_accepted": 0, "angle_from_the_leaving_atom": 177}]}, {"point": "saddle 3", "what": "Between the two ends of its descents, H25 moves from O10 to O5.", "unstable_mode_per_cm": "657i", "that_mode_mostly_changes": ["O10–H25", "O5–H25"], "free_energy_at_25_C_kJ_per_mol": {"ωB97M-V": -64.2, "PBE0-D3(BJ)": -42.7, "r²SCAN-D4": -71.7, "LC-ωPBE-D3(BJ)": -67.6, "ωB97M-V in C-PCM": -102.7}, "energy_without_thermal_terms_by_ωB97M-V_kJ_per_mol": -127.4, "note": "By ωB97M-V, with the thermal terms, it lies under a neighbouring minimum, and so is no barrier from that side.", "centre": "Ta6", "centre's_charge": 1.99, "centre's_neighbours": [{"atoms": "Ta6–O5", "group": "OH₂(Ta), which leaves", "length_ang": 2.309, "bond_order": 0.28, "charge": -0.74, "hydrogen_bonds_accepted": 0}, {"atoms": "Ta6–O7", "group": "OH", "length_ang": 1.883, "bond_order": 1.07, "charge": -0.77, "hydrogen_bonds_accepted": 0, "angle_from_the_leaving_atom": 84}, {"atoms": "Ta6–O8", "group": "OH", "length_ang": 1.94, "bond_order": 0.89, "charge": -0.81, "hydrogen_bonds_accepted": 0, "angle_from_the_leaving_atom": 83}, {"atoms": "Ta6–O9", "group": "OH", "length_ang": 1.921, "bond_order": 0.96, "charge": -0.78, "hydrogen_bonds_accepted": 0, "angle_from_the_leaving_atom": 176}, {"atoms": "Ta6–O13", "group": "O(C)", "length_ang": 2.162, "bond_order": 0.42, "charge": -0.61, "hydrogen_bonds_accepted": 0, "angle_from_the_leaving_atom": 79}, {"atoms": "Ta6–O16", "group": "OH", "length_ang": 1.972, "bond_order": 0.8, "charge": -0.8, "hydrogen_bonds_accepted": 1, "angle_from_the_leaving_atom": 85}], "other_changing_bonds": [{"atoms": "O5–H25", "length_ang": 1.188, "bond_order": 0.43}, {"atoms": "O10–H25", "length_ang": 1.235, "bond_order": 0.39}]}, {"point": "intermediate 3", "what": "an intermediate with the bond whole, and a new group other than water on the metal", "molecules": "Ta₂C₂H₁₄O₁₂", "free_energy_at_25_C_kJ_per_mol": {"ωB97M-V": -56.7, "PBE0-D3(BJ)": -35.7, "r²SCAN-D4": -57.7, "LC-ωPBE-D3(BJ)": -57.7, "ωB97M-V in C-PCM": -88.1}, "energy_without_thermal_terms_by_ωB97M-V_kJ_per_mol": -129.1, "centre": "Ta6", "centre's_charge": 1.91, "centre's_neighbours": [{"atoms": "Ta6–O5", "group": "OH₂(Ta), which leaves", "length_ang": 2.588, "bond_order": 0.13, "charge": -0.71, "hydrogen_bonds_accepted": 0}, {"atoms": "Ta6–O7", "group": "OH", "length_ang": 1.978, "bond_order": 0.79, "charge": -0.87, "hydrogen_bonds_accepted": 0, "angle_from_the_leaving_atom": 74}, {"atoms": "Ta6–O8", "group": "O", "length_ang": 1.757, "bond_order": 1.77, "charge": -0.77, "hydrogen_bonds_accepted": 0, "angle_from_the_leaving_atom": 176}, {"atoms": "Ta6–O9", "group": "OH", "length_ang": 2.052, "bond_order": 0.6, "charge": -0.84, "hydrogen_bonds_accepted": 1, "angle_from_the_leaving_atom": 80}, {"atoms": "Ta6–O13", "group": "O(C)", "length_ang": 2.131, "bond_order": 0.45, "charge": -0.63, "hydrogen_bonds_accepted": 0, "angle_from_the_leaving_atom": 80}, {"atoms": "Ta6–O16", "group": "OH", "length_ang": 1.982, "bond_order": 0.75, "charge": -0.81, "hydrogen_bonds_accepted": 1, "angle_from_the_leaving_atom": 80}]}, {"point": "saddle 4", "what": "Between the two ends of its descents, Ta6–O5 breaks.", "unstable_mode_per_cm": "96i", "that_mode_mostly_changes": ["O5–Ta6"], "free_energy_at_25_C_kJ_per_mol": {"ωB97M-V": -51.7, "PBE0-D3(BJ)": -32.4, "r²SCAN-D4": -51.0, "LC-ωPBE-D3(BJ)": -53.3, "ωB97M-V in C-PCM": -83.9}, "energy_without_thermal_terms_by_ωB97M-V_kJ_per_mol": -120.0, "centre": "Ta6", "centre's_charge": 1.94, "centre's_neighbours": [{"atoms": "Ta6–O5", "group": "OH₂(Ta), which leaves", "length_ang": 2.978, "bond_order": 0.05, "charge": -0.71, "hydrogen_bonds_accepted": 0}, {"atoms": "Ta6–O7", "group": "OH", "length_ang": 2.02, "bond_order": 0.65, "charge": -0.84, "hydrogen_bonds_accepted": 1, "angle_from_the_leaving_atom": 78}, {"atoms": "Ta6–O8", "group": "O", "length_ang": 1.761, "bond_order": 1.73, "charge": -0.79, "hydrogen_bonds_accepted": 0, "angle_from_the_leaving_atom": 173}, {"atoms": "Ta6–O9", "group": "OH", "length_ang": 1.966, "bond_order": 0.8, "charge": -0.8, "hydrogen_bonds_accepted": 1, "angle_from_the_leaving_atom": 80}, {"atoms": "Ta6–O13", "group": "O(C)", "length_ang": 2.107, "bond_order": 0.48, "charge": -0.63, "hydrogen_bonds_accepted": 0, "angle_from_the_leaving_atom": 78}, {"atoms": "Ta6–O16", "group": "OH", "length_ang": 1.986, "bond_order": 0.74, "charge": -0.87, "hydrogen_bonds_accepted": 0, "angle_from_the_leaving_atom": 66}]}, {"point": "the products' complex", "molecules": "TaC₂H₆O₆⁻ + TaH₈O₆⁺", "free_energy_at_25_C_kJ_per_mol": {"ωB97M-V": -69.0, "PBE0-D3(BJ)": -46.5, "r²SCAN-D4": -68.6, "LC-ωPBE-D3(BJ)": -69.7, "ωB97M-V in C-PCM": -109.6}, "energy_without_thermal_terms_by_ωB97M-V_kJ_per_mol": -136.6, "centre": "Ta6", "centre's_charge": 1.93, "centre's_neighbours": [{"atoms": "Ta6–O5", "group": "OH₂(Ta), which leaves", "length_ang": 4.019, "bond_order": 0, "charge": -0.71, "hydrogen_bonds_accepted": 0}, {"atoms": "Ta6–O7", "group": "OH", "length_ang": 1.959, "bond_order": 0.85, "charge": -0.83, "hydrogen_bonds_accepted": 0}, {"atoms": "Ta6–O8", "group": "OH", "length_ang": 2.017, "bond_order": 0.67, "charge": -0.83, "hydrogen_bonds_accepted": 1}, {"atoms": "Ta6–O9", "group": "OH", "length_ang": 1.961, "bond_order": 0.83, "charge": -0.85, "hydrogen_bonds_accepted": 0}, {"atoms": "Ta6–O10", "group": "O(C)", "length_ang": 2.253, "bond_order": 0.31, "charge": -0.62, "hydrogen_bonds_accepted": 1}, {"atoms": "Ta6–O13", "group": "O(C)", "length_ang": 2.386, "bond_order": 0.23, "charge": -0.63, "hydrogen_bonds_accepted": 0}, {"atoms": "Ta6–O16", "group": "O", "length_ang": 1.785, "bond_order": 1.57, "charge": -0.8, "hydrogen_bonds_accepted": 1}]}], "barrier": {"at_25_C_kJ_per_mol": {"ωB97M-V": 53.4, "PBE0-D3(BJ)": 47.7, "r²SCAN-D4": 52.3, "LC-ωPBE-D3(BJ)": 54.5, "ωB97M-V in C-PCM": 68.9}, "range_over_the_methods_kJ_per_mol": 21.2, "that_range_as_percent_of_ωB97M-V's_barrier": 40, "by_ωB97M-V_it_runs": "from intermediate 1 to saddle 4", "its_parts_by_ωB97M-V_kJ_per_mol": {"energy_in_a_vacuum": 34.2, "the_continuum": 16.4, "zero_point_energy": 1.2, "thermal_enthalpy": -2.5, "minus_T_times_entropy": 4.1}, "the_same_rise_by_the_structures'_B3LYP-D4_kJ_per_mol": 46.6}, "rates": [{"celsius": 25, "barrier_by_ωB97M-V_kJ_per_mol": 53.4, "log10_of_the_rate_per_second_with_1_mol_per_L_of_etchant": {"ωB97M-V": 3.4, "PBE0-D3(BJ)": 4.4, "r²SCAN-D4": 3.6, "LC-ωPBE-D3(BJ)": 3.2, "ωB97M-V in C-PCM": 0.7}}, {"celsius": 80, "barrier_by_ωB97M-V_kJ_per_mol": 54.4, "log10_of_the_rate_per_second_with_1_mol_per_L_of_etchant": {"ωB97M-V": 4.8, "PBE0-D3(BJ)": 5.7, "r²SCAN-D4": 5.0, "LC-ωPBE-D3(BJ)": 4.7, "ωB97M-V in C-PCM": 2.5}}], "another_path": {"mechanism": "binding first: the metal takes a new group, beside its waters or in place of one, and the bond breaks afterwards", "points": ["the reactants' complex", {"point": "saddle 5", "what": "Between the two ends of its descents, Ta6–O13 forms.", "unstable_mode_per_cm": "79i", "that_mode_mostly_changes": ["Ta6–O13"], "free_energy_at_25_C_kJ_per_mol": {"ωB97M-V": -52.4, "PBE0-D3(BJ)": -30.8, "r²SCAN-D4": -49.9, "LC-ωPBE-D3(BJ)": -53.3, "ωB97M-V in C-PCM": -81.0}, "energy_without_thermal_terms_by_ωB97M-V_kJ_per_mol": -126.3, "centre": "Ta6", "centre's_charge": 1.97, "centre's_neighbours": [{"atoms": "Ta6–O5", "group": "OH(Ta), which leaves", "length_ang": 2.106, "bond_order": 0.49, "charge": -0.79, "hydrogen_bonds_accepted": 0}, {"atoms": "Ta6–O7", "group": "OH", "length_ang": 2.067, "bond_order": 0.55, "charge": -0.82, "hydrogen_bonds_accepted": 2, "angle_from_the_leaving_atom": 79}, {"atoms": "Ta6–O8", "group": "O", "length_ang": 1.77, "bond_order": 1.65, "charge": -0.79, "hydrogen_bonds_accepted": 1, "angle_from_the_leaving_atom": 98}, {"atoms": "Ta6–O9", "group": "OH", "length_ang": 1.967, "bond_order": 0.8, "charge": -0.86, "hydrogen_bonds_accepted": 0, "angle_from_the_leaving_atom": 86}, {"atoms": "Ta6–O13", "group": "O(C)", "length_ang": 3.186, "bond_order": 0.04, "charge": -0.61, "hydrogen_bonds_accepted": 1, "angle_from_the_leaving_atom": 60}, {"atoms": "Ta6–O14", "group": "OH", "length_ang": 1.943, "bond_order": 0.9, "charge": -0.81, "hydrogen_bonds_accepted": 0, "angle_from_the_leaving_atom": 158}]}, "intermediate 2", "saddle 3", "intermediate 3", "saddle 4", "the products' complex"], "barrier_at_25_C_kJ_per_mol": {"ωB97M-V": 53.4, "PBE0-D3(BJ)": 47.7, "r²SCAN-D4": 52.3, "LC-ωPBE-D3(BJ)": 54.5, "ωB97M-V in C-PCM": 68.9}}, "net_reaction": {"about": "That bond's reaction with the neutral reagent, between separate molecules in the continuum with no explicit water, each at 1 mol/L but for water, which is pure. Against eight measured equilibria, ωB97M-V's net reactions are 28 kJ/mol (109%) too favourable for the four in which HF replaces a borate's OH, and 6 (47%) off on average for the rest.", "smiles": "CC(=O)O + [O]=[Ta]([OH])([OH])[O][Ta](=[O])([OH])[OH] >> CC(=O)[O][Ta](=[O])([OH])[OH] + [O]=[Ta]([OH])([OH])[OH]", "free_energy_at_25_C_kJ_per_mol": {"ωB97M-V": 27.1, "PBE0-D3(BJ)": 28.1, "r²SCAN-D4": 27.5, "LC-ωPBE-D3(BJ)": 28.1, "CCSD(T)": 31.2, "ωB97M-V in C-PCM": 33.0}, "energy_without_thermal_terms_by_ωB97M-V_kJ_per_mol": 34.3}, "other_saddles_or_held_points": {"about": "These are the structures' own B3LYP-D4 energies, with no thermal terms, above the reactants' complex. None is on the paths above.", "list": [{"between": ["the products' complex", "intermediate 2"], "is_a_saddle": true, "energy_kJ_per_mol": 33.9, "changing_bonds_ang": ["O–Ta 3.15"]}, {"between": ["intermediate 2", "an intermediate with the bond whole, and a new group other than water on the metal"], "is_a_saddle": true, "energy_kJ_per_mol": 38.5, "changing_bonds_ang": ["Ta–O 3.02"]}, {"between": ["the products' complex", "intermediate 1"], "is_a_saddle": true, "energy_kJ_per_mol": 71.0, "changing_bonds_ang": ["O–Ta 3.03", "O–H 1.63"]}]}, "starts_in_the_search": 8672, "series": ["MO(OH)₂–OMO(OH)₂, in which what changes is the element M", "TaO(OH)₂–OTaO(OH)₂ with each etchant"], "structures_ang": {"the separate cluster": ["O -0.142 1.440 -2.378", "Ta -0.532 1.682 -0.681", "O -2.404 2.093 -0.513", "O 0.510 3.146 0.005", "O -0.118 0.062 0.274", "Ta 0.558 -1.716 0.570", "O 1.246 -2.305 -0.937", "O -0.866 -2.887 1.118", "O 1.922 -1.690 1.924", "H -3.028 2.115 -1.255", "H 1.171 3.635 -0.509", "H -1.169 -3.655 0.610", "H 2.852 -1.922 1.772"], "the reactants' complex": ["O 1.855 1.688 -0.080", "Ta -1.169 -2.565 -1.696", "O -2.970 -3.286 -1.958", "O -0.672 -2.993 -0.045", "O 0.082 -1.132 -2.154", "Ta 1.063 0.361 -1.424", "O 2.851 -0.313 -1.698", "O 1.046 -0.885 0.451", "O -0.652 1.126 -0.742", "O 0.740 2.523 2.034", "C 0.301 1.624 2.882", "C -0.321 2.200 4.121", "O 0.390 0.408 2.685", "O 1.110 1.461 -3.015", "O -0.329 -3.897 -2.848", "O -2.369 -0.743 -1.298", "H -3.683 -2.855 -2.451", "H 3.664 -0.325 -1.176", "H 0.825 -0.377 1.280", "H -0.760 1.738 -0.001", "H 2.811 1.634 0.062", "H -0.691 1.404 4.777", "H -1.147 2.871 3.837", "H 0.427 2.809 4.653", "H 0.347 1.978 -3.314", "H -1.834 0.061 -1.002", "H 0.601 -4.148 -2.740", "H 1.194 2.120 1.189", "H -3.173 -0.807 -0.759", "H 0.461 -1.682 0.429"], "saddle 1": ["O -0.152 2.499 -0.367", "Ta -0.331 1.614 1.384", "O -1.810 2.747 1.878", "O -0.888 0.319 2.849", "O 0.855 0.171 0.837", "Ta 1.499 -1.610 0.506", "O 2.380 -1.376 -1.036", "O 0.217 -1.976 2.428", "O 2.940 -2.088 1.704", "O -0.592 -0.732 -1.785", "C -0.093 -0.139 -2.746", "C -0.882 0.706 -3.699", "O 1.199 -0.184 -2.991", "O 0.378 -3.136 0.018", "O -1.915 0.424 0.225", "O 0.993 2.610 2.372", "H -2.758 2.717 2.062", "H -1.693 0.481 3.360", "H -0.415 -2.710 2.392", "H 3.850 -2.121 1.371", "H 1.688 -0.688 -2.246", "H -1.954 0.501 -3.597", "H -0.548 0.539 -4.732", "H -0.692 1.765 -3.454", "H 0.461 -3.479 -0.884", "H 0.467 2.170 -1.035", "H -1.534 -0.019 -0.578", "H -2.312 -0.284 0.757", "H 1.944 2.426 2.323", "H -0.302 -1.147 2.681"], "intermediate 1": ["O 0.943 3.157 1.398", "Ta -0.111 1.601 1.836", "O -1.742 2.576 2.215", "O -1.467 -0.157 2.059", "O 0.983 0.286 1.032", "Ta 1.447 -1.377 0.008", "O 2.893 -0.370 -0.851", "O -0.240 -2.075 0.899", "O 1.494 -2.822 -1.270", "O 0.048 -0.477 -1.459", "C -0.372 -0.810 -2.644", "C -1.302 0.173 -3.308", "O -0.043 -1.870 -3.205", "O 2.615 -2.204 1.310", "O -0.947 1.620 -0.236", "O 0.438 1.368 3.669", "H -2.662 2.497 1.928", "H -2.401 -0.056 1.821", "H -1.104 -0.992 1.598", "H 0.966 -2.690 -2.102", "H 3.097 0.559 -0.672", "H -1.563 -0.153 -4.322", "H -0.828 1.166 -3.341", "H -2.217 0.269 -2.702", "H 2.290 -2.814 1.990", "H 1.829 3.108 1.007", "H -0.632 0.840 -0.784", "H -1.904 1.710 -0.360", "H 1.170 0.798 3.946", "H -0.678 -2.860 0.541"], "saddle 2": ["O -2.729 -2.386 2.053", "Ta -1.735 -0.859 1.314", "O -0.427 -1.162 2.807", "O -2.714 0.591 2.117", "O -0.284 0.253 0.507", "Ta 1.798 0.241 0.233", "O 1.573 -1.431 -0.833", "O 1.939 -0.577 1.936", "O 1.894 2.108 0.777", "O 1.206 1.154 -1.679", "C 0.121 1.681 -2.068", "C 0.089 2.400 -3.380", "O -0.938 1.634 -1.359", "O 3.694 0.225 -0.260", "O -0.594 -2.511 0.240", "O -2.822 -0.872 -0.281", "H -0.498 -1.895 3.436", "H -2.438 1.069 2.914", "H -0.702 0.969 -0.388", "H 1.873 2.888 0.206", "H 1.546 -1.439 -1.801", "H 0.541 3.396 -3.231", "H -0.940 2.527 -3.738", "H 0.699 1.864 -4.120", "H 4.259 0.990 -0.076", "H -2.393 -3.036 2.685", "H -0.355 -3.275 0.787", "H 0.247 -2.203 -0.211", "H -2.997 -1.499 -0.995", "H 1.089 -0.845 2.409"], "intermediate 2": ["O -2.820 -2.560 1.715", "Ta -1.855 -0.954 1.300", "O -0.639 -1.056 2.887", "O -3.045 0.279 2.181", "O -0.364 0.352 0.681", "Ta 1.797 0.484 0.502", "O 1.767 -0.329 2.214", "O 1.685 -1.243 -0.520", "O 1.751 2.349 1.051", "O 1.273 1.282 -1.395", "C 0.221 1.627 -2.057", "C 0.452 2.124 -3.457", "O -0.928 1.555 -1.570", "O 3.723 0.545 0.246", "O -0.480 -2.444 0.310", "O -2.581 -0.673 -0.476", "H -0.772 -1.787 3.511", "H -3.792 0.699 1.727", "H -0.699 0.872 -0.111", "H 1.634 3.126 0.486", "H 0.902 -0.646 2.614", "H -0.492 2.408 -3.937", "H 0.948 1.334 -4.043", "H 1.135 2.987 -3.429", "H 4.214 -0.223 -0.083", "H -2.625 -3.491 1.531", "H -0.244 -3.222 0.840", "H 0.383 -2.054 -0.040", "H -2.273 -0.090 -1.189", "H 1.725 -1.252 -1.488"], "saddle 3": ["O 0.149 2.519 0.501", "Ta 1.909 1.745 0.470", "O 1.872 1.059 2.297", "O 2.940 3.328 0.880", "O 0.610 -0.118 -0.089", "Ta -1.117 -0.276 -1.614", "O -0.046 0.890 -2.633", "O -0.261 -1.956 -2.071", "O -2.619 -0.485 -2.793", "O -0.547 -1.170 1.752", "C -1.593 -1.667 1.232", "C -2.500 -2.523 2.058", "O -1.893 -1.473 0.011", "O 3.329 0.400 0.119", "O 1.980 2.090 -1.526", "O -1.958 1.140 -0.528", "H 2.391 0.328 2.658", "H 3.376 3.444 1.738", "H -0.294 -2.790 -1.581", "H -2.696 -1.210 -3.432", "H 0.759 1.392 -2.280", "H -2.427 -3.560 1.690", "H -2.221 -2.490 3.118", "H -3.542 -2.197 1.920", "H 0.103 -0.591 0.876", "H 2.779 1.854 -2.020", "H 3.492 0.021 -0.756", "H 1.265 -0.786 -0.356", "H -0.683 2.121 0.147", "H -2.555 0.961 0.213"], "intermediate 3": ["O -0.652 -3.744 2.239", "Ta -0.532 -2.463 0.823", "O 0.206 -0.878 2.149", "O 1.312 -2.680 0.427", "O -0.210 -0.706 -0.672", "Ta 1.828 0.856 -0.994", "O 1.082 0.533 -2.798", "O 3.136 1.990 -1.293", "O 1.692 0.843 1.054", "O -1.660 1.337 -0.292", "C -0.961 2.361 -0.465", "C -1.556 3.735 -0.325", "O 0.289 2.313 -0.766", "O -1.160 -3.506 -0.679", "O -2.218 -1.552 1.093", "O 2.766 -0.885 -0.868", "H -0.481 -0.388 2.627", "H 1.942 -2.058 -0.034", "H 1.520 1.694 1.484", "H 0.837 -0.169 1.725", "H 1.424 1.049 -3.543", "H -2.634 3.685 -0.131", "H -1.362 4.314 -1.241", "H -1.053 4.258 0.504", "H -0.368 -1.026 -1.578", "H -2.093 -3.511 -0.945", "H -2.478 -0.621 1.031", "H -1.460 -3.941 2.739", "H -0.881 0.065 -0.527", "H 3.727 -0.907 -0.747"], "saddle 4": ["O -0.554 -3.922 2.003", "Ta -0.631 -2.547 0.662", "O 0.386 -1.147 2.084", "O 1.146 -2.753 0.016", "O -0.518 -0.744 -0.629", "Ta 1.883 1.003 -0.869", "O 1.631 0.915 1.134", "O 3.197 2.134 -1.174", "O 2.735 -0.767 -0.803", "O -1.654 1.526 -0.259", "C -0.921 2.517 -0.452", "C -1.472 3.915 -0.365", "O 0.336 2.427 -0.732", "O -1.556 -3.511 -0.729", "O -2.211 -1.627 1.294", "O 1.051 0.547 -2.614", "H -0.185 -0.805 2.789", "H 1.801 -2.073 -0.296", "H 3.697 -0.886 -0.816", "H 0.886 -0.343 1.709", "H 1.309 1.704 1.595", "H -0.950 4.456 0.441", "H -2.551 3.907 -0.169", "H -1.262 4.449 -1.304", "H -0.268 -0.776 -1.570", "H -1.094 -4.052 -1.388", "H -2.400 -0.683 1.393", "H -1.276 -4.159 2.604", "H -1.036 0.119 -0.474", "H 0.481 1.176 -3.080"], "the products' complex": ["O 1.112 0.757 -4.032", "Ta -0.200 0.891 -2.624", "O -1.527 1.126 -0.814", "O -0.408 -0.934 -2.216", "O 1.372 0.771 -1.078", "Ta 0.287 -2.298 1.281", "O -1.085 -2.992 2.494", "O 1.797 -1.144 0.605", "O 1.550 -3.706 1.798", "O -0.844 -0.349 1.262", "C -0.360 0.114 2.362", "C -0.700 1.498 2.806", "O 0.419 -0.645 2.996", "O -1.789 1.056 -3.710", "O 0.084 2.788 -2.345", "O -0.389 -2.740 -0.311", "H -1.679 2.034 -0.509", "H -0.408 -1.623 -1.489", "H 2.448 -0.805 1.238", "H 2.379 -3.825 1.311", "H -1.086 -2.824 3.448", "H -0.377 1.672 3.839", "H -0.183 2.205 2.137", "H -1.780 1.672 2.700", "H 1.516 0.000 -0.428", "H -2.082 1.901 -4.085", "H 1.357 -0.087 -4.441", "H -1.301 0.584 -0.003", "H 1.677 1.583 -0.647", "H 0.200 3.321 -1.546"], "saddle 5": ["O -2.976 -0.863 1.071", "Ta -2.466 0.001 -0.568", "O -3.126 -1.312 -1.807", "O -3.984 1.191 -0.673", "O -0.596 -0.935 -0.086", "Ta 0.445 -1.471 1.664", "O 0.589 0.590 1.744", "O -0.953 -1.915 2.654", "O 1.011 -3.069 0.668", "O 2.005 1.601 -0.198", "C 2.407 0.660 -1.032", "C 3.304 1.157 -2.127", "O 2.063 -0.516 -0.909", "O 1.930 -1.615 2.909", "O -1.654 1.589 0.837", "O -1.364 0.896 -1.900", "H -3.684 -2.058 -1.539", "H -4.178 1.946 -0.099", "H -2.406 -1.284 1.754", "H 0.456 -3.437 -0.035", "H 0.934 0.945 2.578", "H 2.791 1.954 -2.686", "H 3.579 0.338 -2.802", "H 4.210 1.598 -1.682", "H 2.836 -1.337 2.704", "H 1.442 1.204 0.550", "H -0.784 1.297 1.254", "H -1.478 2.442 0.410", "H -0.439 1.179 -1.885", "H 0.083 -0.776 -0.769"]}, "run_times": ["search by a learned potential (OrbMol-v2) plus a model of solvation (30 atoms): 980 s on 32 vCPUs (AMD EPYC).", "convergence of saddles, with the descents to their ends, by B3LYP-D4 in C-PCM water, in PySCF, 13 runs (30 atoms): 485 to 2,151 s each on 16 vCPUs (AMD EPYC, Intel Xeon).", "relaxation of the lowest candidates by B3LYP-D4 in C-PCM water, in PySCF, 9 runs (30 atoms): 94 to 1,329 s each on 16 vCPUs (AMD EPYC, Intel Xeon).", "search by a learned potential (OrbMol-v2) plus a model of solvation, 6 runs (13 to 30 atoms): 99 to 2,182 s each on 16 vCPUs (AMD EPYC, Intel Xeon).", "vibrations by B3LYP-D4 in C-PCM water, in PySCF, 12 runs (30 atoms): 992 to 2,000 s each on 32 vCPUs (AMD EPYC, Intel Xeon).", "def2-TZVPD single points in PySCF, in four functionals in SMD water, and in ωB97M-V also in C-PCM and a vacuum, 15 runs (30 atoms): 1,124 to 2,301 s each on 8 vCPUs (AMD EPYC, Intel Xeon).", "relaxation of the lowest candidates by B3LYP-D4 in C-PCM water, in PySCF (13 atoms): 449 s on 8 vCPUs (AMD EPYC).", "vibrations by B3LYP-D4 in C-PCM water, in PySCF, 3 runs (13 to 17 atoms): 131 to 232 s each on 16 vCPUs (AMD EPYC).", "relaxation of the lowest candidates by B3LYP-D4 in C-PCM water, in PySCF, 4 runs (8 to 17 atoms): 30 to 308 s each on 4 vCPUs (AMD EPYC, Intel Xeon).", "search by a learned potential (OrbMol-v2) plus a model of solvation, 2 runs (8 atoms): 22 to 170 s each on 4 vCPUs (AMD EPYC).", "vibrations by B3LYP-D4 in C-PCM water, in PySCF, 2 runs (8 atoms): 50 to 147 s each on 4 vCPUs (AMD EPYC).", "def2-TZVPD single points in PySCF, in four functionals in SMD water, and in ωB97M-V also in C-PCM and a vacuum, 5 runs (8 to 17 atoms): 44 to 359 s each on 4 vCPUs (AMD EPYC)."]}